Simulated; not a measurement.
{"material": "Ag(001) on WB(110) (α-MoB structure)", "family": "metal films on borides", "design": {"metal": "Ag(001)", "substrate": "WB(110)"}, "interface": "Ag(001) on WB(110) (α-MoB structure)", "metal_structure": "fcc", "model": "A clean film on a clean face, at 0 K. It is strained to a common cell with at least six of its atoms to a layer, and never to a smaller one or a multiple of that, even where the two lattices match, so it usually meets the face at many different sites. The work of adhesion is the work to part them, or twice the metal's surface energy if that is less. The contact angle follows from it by the Young–Dupré equation.", "method": "r²SCAN+rVV10 with PAW at 450 eV, in the DFT code. The learned potential PET-MAD searched for the face's reconstruction and the film's placing, and DFT relaxed the lowest that it found, with the ceramic's lower half held and the film's outer layers rigid. There is no dipole correction. Each material's crystal and surface energy, and an insulator's band edges, were calculated once beforehand, and aren't among this design's timed runs.", "check_against_measurements": {"summary": "The work of adhesion was compared with published wetting, mostly read at second hand (Samsonov 1973, Passerone 2006 and 2007, and others). Nearly all is of liquid drops, whose works were divided by 0.78, the median ratio of the liquids' measured tensions to the calculated surface energies. On 18 pairs, changes were 1.21 J/m² off, against 1.36 for predicting none. All 18 were calculated to wet fully, though 13 were measured at over 90°, perhaps on oxidised faces. Each value is then twice the metal's surface energy, whatever the substrate. With one disputed pair, Cu on TiB₂, the method is no better than predicting no change. The height is unchecked. Those pairs are all on TiB₂, ZrB₂ and HfB₂, so the other borides are unchecked, as are films of Sb, Bi and compounds.", "properties": {"work of adhesion": {"bar": "missed, with an error in a change of 1.21 J/m² where at most 0.45 was allowed, and 55% of signs right where 80% were needed", "least_change_taken_as_resolved": "1.3 J/m²"}}}, "work_of_adhesion_J_per_m2": 2.17, "work_to_part_J_per_m2": 2.17, "work_to_part_before_sides_relax_J_per_m2": 2.4, "work_to_part_by_PET_MAD_J_per_m2": 1.65, "given_back_as_sides_relax_J_per_m2": {"film": 0.16, "ceramic": 0.07}, "contact_angle_degrees": 47, "metal_surface_energy_J_per_m2": 1.29, "ceramic_surface_energy_mean_of_both_faces_J_per_m2": 2.87, "first_layer_above_highest_ceramic_atom_angstrom": 2.03, "first_layer_to_nearest_ceramic_atom": {"Ag–W": {"least_angstrom": 2.66, "mean_angstrom": 2.89, "film_atoms": 9, "film_atoms_near_the_least": 7, "near_means_within_angstrom": 0.35}, "Ag–B": {"least_angstrom": 2.27, "mean_angstrom": 2.63, "film_atoms": 9, "film_atoms_near_the_least": 5, "near_means_within_angstrom": 0.35}}, "in_the_top_angstrom_of_a_cell_of_the_bare_face": "4 B and 2 W", "area_angstrom2": 74.5, "film_principal_strains": [0.0392, -0.0406], "angle_as_laid_between_film_shortest_in_plane_bond_and_face_shortest_repeat_degrees": 19.1, "k_mesh": [3, 3, 1], "crystals": ["WB is indexed in I41/amd, with a = 3.124 Å, c = 16.869 Å, as DFT relaxed it. It started from the Crystallography Open Database's entry 9008954, which PET-MAD relaxed first."], "structure_relaxed_by_PET_MAD": {"cell_angstrom": [[-7.6, -4.273, 0.0], [2.238, -8.547, 0.0], [0.0, 0.0, 27.074]], "elements": ["W", "W", "W", "W", "B", "B", "B", "B", "W", "W", "W", "W", "B", "B", "B", "B", "W", "W", "W", "W", "B", "B", "B", "B", "W", "W", "W", "W", "B", "B", "B", "B", "W", "W", "W", "W", "B", "B", "B", "B", "W", "W", "W", "W", "B", "B", "B", "B", "W", "W", "W", "W", "B", "B", "B", "B", "W", "W", "W", "W", "B", "B", "B", "B", "Ag", "Ag", "Ag", "Ag", "Ag", "Ag", "Ag", "Ag", "Ag", "Ag", "Ag", "Ag", "Ag", "Ag", "Ag", "Ag", "Ag", "Ag", "Ag", "Ag", "Ag", "Ag", "Ag", "Ag", "Ag", "Ag", "Ag", "Ag", "Ag", "Ag", "Ag", "Ag", "Ag", "Ag", "Ag", "Ag"], "positions_angstrom": [[-4.816, -11.533, 5.686], [-5.935, -7.26, 5.686], [-0.543, -1.284, 5.686], [0.576, -5.558, 5.686], [-0.63, -3.57, 5.5], [0.489, -7.843, 5.5], [-4.729, -9.248, 5.501], [-5.848, -4.975, 5.501], [-4.412, -3.428, 6.635], [-3.293, -7.702, 6.635], [-0.948, -9.39, 6.636], [-2.068, -5.117, 6.636], [-2.148, -2.877, 6.113], [-1.029, -7.15, 6.113], [-3.207, -9.94, 6.105], [-4.326, -5.667, 6.105], [-5.376, -9.415, 7.755], [-6.496, -5.141, 7.755], [0.014, -3.406, 7.755], [1.133, -7.679, 7.755], [-1.244, -1.468, 7.761], [-0.125, -5.741, 7.761], [-4.118, -11.353, 7.761], [-5.237, -7.08, 7.761], [-2.707, -9.842, 8.805], [-3.826, -5.568, 8.805], [-2.655, -2.978, 8.805], [-1.536, -7.252, 8.805], [-0.311, -9.214, 8.805], [-1.43, -4.941, 8.805], [-5.05, -3.606, 8.805], [-3.932, -7.879, 8.805], [-4.789, -11.537, 9.959], [-5.899, -7.261, 9.962], [-0.575, -1.284, 9.964], [0.535, -5.558, 9.962], [-0.678, -3.594, 9.983], [0.437, -7.871, 9.981], [-4.686, -9.223, 9.977], [-5.8, -4.948, 9.983], [-4.37, -3.408, 10.98], [-3.243, -7.679, 10.97], [-0.995, -9.411, 10.98], [-2.119, -5.138, 10.978], [-1.978, -2.797, 11.004], [-0.864, -7.07, 11.023], [-3.389, -10.02, 10.991], [-4.502, -5.747, 11.028], [-5.337, -9.403, 12.15], [-6.45, -5.125, 12.157], [-0.031, -3.418, 12.161], [1.084, -7.694, 12.15], [-1.146, -1.408, 12.457], [-0.066, -5.707, 12.366], [-4.228, -11.41, 12.456], [-5.294, -7.104, 12.352], [-2.707, -9.811, 13.062], [-3.765, -5.527, 13.121], [-2.678, -2.997, 13.079], [-1.586, -7.294, 13.117], [-0.35, -9.256, 13.24], [-1.446, -4.972, 13.197], [-5.024, -3.56, 13.244], [-3.925, -7.841, 13.178], [-3.72, -7.311, 15.401], [-6.358, -8.557, 15.028], [-4.672, -10.846, 15.037], [-3.404, -13.472, 15.19], [-8.908, -9.939, 15.422], [-7.161, -12.261, 15.163], [-5.896, -14.886, 14.994], [-1.964, -9.557, 15.616], [-8.434, -16.36, 15.671], [-3.433, -5.421, 17.532], [-5.939, -6.764, 17.315], [-4.288, -9.115, 17.418], [-2.826, -11.519, 17.479], [-8.376, -8.14, 17.436], [-6.742, -10.474, 17.317], [-5.264, -12.904, 17.264], [-9.248, -11.893, 17.497], [-7.654, -14.327, 17.495], [-3.816, -7.22, 19.536], [-6.349, -8.644, 19.536], [-4.758, -11.018, 19.536], [-3.168, -13.392, 19.536], [-8.882, -10.069, 19.536], [-7.292, -12.443, 19.536], [-5.701, -14.817, 19.536], [-2.225, -9.594, 19.536], [-8.234, -16.241, 19.536], [-3.344, -5.32, 21.574], [-5.877, -6.745, 21.574], [-4.287, -9.119, 21.574], [-2.696, -11.493, 21.574], [-8.411, -8.169, 21.574], [-6.82, -10.543, 21.574], [-5.23, -12.917, 21.574], [-9.353, -11.968, 21.574], [-7.763, -14.342, 21.574]]}, "structure_relaxed_by_DFT": {"cell_angstrom": [[-7.6, -4.273, 0.0], [2.238, -8.547, 0.0], [0.0, 0.0, 27.074]], "elements": ["W", "W", "W", "W", "B", "B", "B", "B", "W", "W", "W", "W", "B", "B", "B", "B", "W", "W", "W", "W", "B", "B", "B", "B", "W", "W", "W", "W", "B", "B", "B", "B", "W", "W", "W", "W", "B", "B", "B", "B", "W", "W", "W", "W", "B", "B", "B", "B", "W", "W", "W", "W", "B", "B", "B", "B", "W", "W", "W", "W", "B", "B", "B", "B", "Ag", "Ag", "Ag", "Ag", "Ag", "Ag", "Ag", "Ag", "Ag", "Ag", "Ag", "Ag", "Ag", "Ag", "Ag", "Ag", "Ag", "Ag", "Ag", "Ag", "Ag", "Ag", "Ag", "Ag", "Ag", "Ag", "Ag", "Ag", "Ag", "Ag", "Ag", "Ag", "Ag", "Ag", "Ag", "Ag"], "positions_angstrom": [[-4.816, -11.533, 5.686], [-5.935, -7.26, 5.686], [-0.543, -1.284, 5.686], [0.576, -5.558, 5.686], [-0.63, -3.57, 5.5], [0.489, -7.843, 5.5], [-4.729, -9.248, 5.501], [-5.848, -4.975, 5.501], [-4.412, -3.428, 6.635], [-3.293, -7.702, 6.635], [-0.948, -9.39, 6.636], [-2.068, -5.117, 6.636], [-2.148, -2.877, 6.113], [-1.029, -7.15, 6.113], [-3.207, -9.94, 6.105], [-4.326, -5.667, 6.105], [-5.376, -9.415, 7.755], [-6.496, -5.141, 7.755], [0.014, -3.406, 7.755], [1.133, -7.679, 7.755], [-1.244, -1.468, 7.761], [-0.125, -5.741, 7.761], [-4.118, -11.353, 7.761], [-5.237, -7.08, 7.761], [-2.707, -9.842, 8.805], [-3.826, -5.568, 8.805], [-2.655, -2.978, 8.805], [-1.536, -7.252, 8.805], [-0.311, -9.214, 8.805], [-1.43, -4.941, 8.805], [-5.05, -3.606, 8.805], [-3.932, -7.879, 8.805], [-4.797, -11.541, 9.96], [-5.913, -7.261, 9.963], [-0.566, -1.281, 9.964], [0.548, -5.559, 9.96], [-0.675, -3.591, 9.981], [0.437, -7.87, 9.974], [-4.688, -9.228, 9.975], [-5.801, -4.951, 9.978], [-4.364, -3.407, 10.968], [-3.242, -7.683, 10.97], [-1.001, -9.413, 10.968], [-2.121, -5.133, 10.974], [-1.995, -2.804, 10.974], [-0.884, -7.077, 10.992], [-3.369, -10.014, 10.962], [-4.482, -5.744, 10.996], [-5.322, -9.39, 12.138], [-6.431, -5.108, 12.143], [-0.045, -3.436, 12.15], [1.066, -7.713, 12.133], [-1.102, -1.407, 12.562], [-0.024, -5.704, 12.466], [-4.275, -11.418, 12.574], [-5.338, -7.113, 12.442], [-2.706, -9.834, 13.045], [-3.769, -5.542, 13.103], [-2.684, -2.978, 13.063], [-1.583, -7.281, 13.103], [-0.358, -9.252, 13.233], [-1.463, -4.977, 13.203], [-5.015, -3.569, 13.234], [-3.914, -7.84, 13.185], [-3.698, -7.298, 15.376], [-6.339, -8.565, 14.986], [-4.66, -10.841, 15.081], [-3.364, -13.47, 15.159], [-8.891, -9.954, 15.406], [-7.16, -12.276, 15.119], [-5.874, -14.908, 15.022], [-1.954, -9.545, 15.579], [-8.403, -16.353, 15.644], [-3.43, -5.416, 17.465], [-5.928, -6.766, 17.259], [-4.275, -9.11, 17.358], [-2.814, -11.511, 17.411], [-8.351, -8.141, 17.377], [-6.728, -10.482, 17.264], [-5.247, -12.904, 17.212], [-9.234, -11.894, 17.437], [-7.628, -14.326, 17.426], [-3.803, -7.216, 19.44], [-6.337, -8.641, 19.44], [-4.746, -11.015, 19.44], [-3.156, -13.389, 19.44], [-8.87, -10.065, 19.44], [-7.279, -12.439, 19.44], [-5.689, -14.813, 19.44], [-2.213, -9.59, 19.44], [-8.222, -16.238, 19.44], [-3.332, -5.317, 21.478], [-5.865, -6.741, 21.478], [-4.275, -9.115, 21.478], [-2.684, -11.49, 21.478], [-8.398, -8.166, 21.478], [-6.808, -10.54, 21.478], [-5.218, -12.914, 21.478], [-9.341, -11.964, 21.478], [-7.751, -14.338, 21.478]]}, "run_times": ["search of a film's placings with PET-MAD (100 atoms): 70 s on 16 vCPUs (AMD EPYC).", "r²SCAN+rVV10 relaxation of a slab, 5 runs (36 to 100 atoms): 50 to 466 s each on 16 vCPUs (AMD EPYC, Intel Xeon)."]}